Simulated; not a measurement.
{"formula": "Ni5SnO4(BO3)2", "space_group": "Pnma", "property": "magnetic ordering temperature, exchange couplings and magnons", "method": {"name": "r²SCAN+U (U = 2.4 eV on Ni) fit to collinear orders' energies, with a classical Monte Carlo", "program": "The DFT code and UppASD 6.0.2", "known_error": "On oxides and fluorides with a U it was mostly too low, and came within a quarter of the measured ordering temperature for 7 of 9 in our first test but only 1 of 11 in a second, where it gave 0.1 to 2 times the measured one, and it was far too high for a ferromagnetic iodide."}, "notes": ["These values belong to the calculated collinear order, which may well not be the real one, and another order would have others.", "The couplings are from the energies of collinear orders, with the relaxed crystal held. 21 runs were made, in cells of up to 144 atoms. The k-meshes have 8 to 12 points.", "The model leaves out anisotropy, which can hold a collinear order against a small gain.", "The Curie–Weiss temperature is much rougher than an ordering temperature, and can have the wrong sign where couplings compete.", "A coupling's neighbours are the number of such pairs that an atom of its first site has, on average.", "With the same couplings, quantum spins S would have mean-field and Curie–Weiss temperatures (S + 1)/S times as large as these classical ones.", "With a U the couplings and magnons may still be too strong. Classical spins order too low, which can hide that in the temperature.", "An element's sites are numbered as they come in the structure.", "The values leave out spin–orbit coupling.", "The remaining notes are on the crystal's structure and ground state.", "In our tests on oxides of divalent Mn or Ni, the gap in r²SCAN with a U was mostly too narrow, by up to 1.8 eV.", "r²SCAN+U can choose the wrong magnetic order, or give one to a crystal that really has none."], "caution": "Some of these results are doubtful; see the notes after them.", "values": {"neel_temperature_K": null, "mean_field_temperature_K": null, "curie_weiss_temperature_K": -36, "model_keeps_the_order": false, "magnon_bandwidth_meV": null, "mean_spins_with_what_they_induce_μB": {"Ni1": 2.0, "Ni2": 2.0, "Ni3": 2.0, "Ni4": 2.0}, "chief_couplings": [{"pair": "Ni4–Ni4", "distance_Å": 3.0, "neighbours": 1, "spins": "parallel", "J_meV": 3.6}, {"pair": "Ni4–Ni4", "distance_Å": 4.72, "neighbours": 2, "spins": "opposed", "J_meV": -1.6}, {"pair": "Ni1–Ni3", "distance_Å": 3.05, "neighbours": 2, "spins": "parallel", "J_meV": 3.2}, {"pair": "Ni2–Ni4", "distance_Å": 3.06, "neighbours": 2, "spins": "parallel", "J_meV": 2.2}, {"pair": "Ni2–Ni4", "distance_Å": 3.11, "neighbours": 2, "spins": "parallel", "J_meV": 1.7}, {"pair": "Ni1–Ni4", "distance_Å": 3.47, "neighbours": 2, "spins": "parallel", "J_meV": -2.2}, {"pair": "Ni2–Ni3", "distance_Å": 4.2, "neighbours": 2, "spins": "opposed", "J_meV": -16.9}]}, "structure": {"cell": {"a": 9.315, "b": 6.114, "c": 12.294}, "sites": [["Ni", "4a", 0, 0, 0], ["Ni", "4c", 0.0091, 0.25, 0.499], ["Ni", "4c", 0.2601, 0.25, 0.386], ["Ni", "8d", 0.0024, 0.5046, 0.7176], ["Sn", "4c", 0.2404, 0.25, 0.8838], ["B", "4c", 0.2272, 0.25, 0.1423], ["B", "4c", 0.2773, 0.25, 0.6365], ["O", "4c", 0.1301, 0.25, 0.6411], ["O", "4c", 0.1505, 0.25, 0.0439], ["O", "4c", 0.151, 0.25, 0.2377], ["O", "4c", 0.3531, 0.25, 0.5409], ["O", "4c", 0.3535, 0.25, 0.7347], ["O", "4c", 0.3752, 0.25, 0.1409], ["O", "8d", 0.1045, 0.0006, 0.8568], ["O", "8d", 0.1114, 0.5101, 0.4221]], "relaxed_in": "r²SCAN+U (U = 2.4 eV on Ni)", "starting_structure": "a measured one from the Crystallography Open Database"}, "ground_state": {"method": "r²SCAN+U", "program": "dft", "energy_above_hull_meV_per_atom": 0, "magnetic_order": "antiferromagnetic"}, "notes_on_the_results": {"notes": ["They are fitted to E = −Σ J e·e over pairs of unit vectors, so a positive J favours parallel spins. There are 16 couplings, out to 4.8 Å, which take in those of longer bonds. Of the couplings, 9 are too small to tell from none, and taken as none. The fit misses the energies by 1.1 meV per spin, where those energies span 19 meV per spin. So large a misfit could hide weak couplings that matter, so the results are rough.", "All of one atom's couplings add up to: Ni1 +2.05, Ni2 +41.6, Ni3 +40.2, Ni4 +8.46 meV. In such a sum each counts as positive where it favours this order. In the model, parallel spins lie 15 meV per spin above this order, with the structure held.", "Cooled in UppASD, the model ends in a spiral or canted state, 0.71 meV per spin below this order. That gain is 6.5% of the cooled state's energy. In that state the Ni1–Ni4 pairs at 3.47 Å that are parallel in this order have a mean cosine of −0.72, and the Ni4–Ni4 pairs at 4.72 Å that are opposed in this order have a mean cosine of −0.18. The gain is under twice what the fit misses its own energies by, so it doesn't show which state is really lower.", "In a classical Monte Carlo (UppASD) the cooled state orders at 40 K, against 135 K in mean field. Since that state isn't the collinear order that was calculated, neither of its temperatures is given as a value. Many other orders have almost the same energy, and the order in which the simulated sample began may only be frozen in, so the Monte Carlo's figure is an upper bound."]}, "run_times": {"this_property": ["r²SCAN+U single point, 21 runs (spin-polarised): from 58 s (72 atoms, 12 k-points) to 12 min (144 atoms, 8 k-points) on 16 vCPUs, summing to 83 min.", "UppASD, classical Heisenberg Monte Carlo temperature scan with the model's ground state (20 spins and 52 couplings per cell, supercells of some thousands of spins): 48 s on 16 vCPUs (AMD EPYC).", "Together these used 22 vCPU-hours."]}}